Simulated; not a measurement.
{"formula": "LaCo2Ge2", "space_group": "I4/mmm", "property": "magnetic ground state among collinear orders", "method": {"name": "r²SCAN", "program": "dft", "known_error": "On metals of V to Ni other than oxides and halides in our tests, it told rightly whether a magnet has a net moment or is an antiferromagnet in 82 of 96, made strong magnets' net moments 14% too large on average, and gave moments to 13 of 22 that have no magnetic order."}, "notes": ["The moments are spins alone, and a site's is that within a sphere whose radius is about 0.4 of its atom's shortest bond.", "r²SCAN can give a metal moments that are too large, or that the real one lacks, and can choose the wrong order."], "caution": "Some of these results are doubtful; see the notes after them.", "values": {"magnetic_order": "antiferromagnetic", "kind_of_order_is_decided_in_this_method": true, "net_moment_μB_per_formula_unit": 0.0, "site_moments_μB": {"Co": [1.15, -1.15]}, "list_of_orders": [{"order": "spins opposed in half of the Co–Co pairs at 2.94 Å and half at 4.98 Å", "energy_meV_per_magnetic_atom": -6.6}, {"order": "the ground state's order (spins opposed in half of the Co–Co pairs at 2.94 Å and all at 4.98 Å)", "energy_meV_per_magnetic_atom": -6.1}, {"order": "spins opposed in half of the Co–Co pairs at 2.94 Å and none at 4.98 Å", "energy_meV_per_magnetic_atom": -4.3}, {"order": "spins opposed in none of the Co–Co pairs at 2.94 Å and all at 4.98 Å (0.9 μB on Co)", "energy_meV_per_magnetic_atom": -0.9}, {"order": "parallel spins (0.9 μB on Co)", "energy_meV_per_magnetic_atom": 0}, {"order": "spins opposed in all of the Co–Co pairs at 2.94 Å and none at 4.98 Å", "energy_meV_per_magnetic_atom": 45}]}, "structure": {"cell": {"a": 4.141, "c": 10.112}, "sites": [["La", "2a", 0, 0, 0], ["Co", "4d", 0, 0.5, 0.25], ["Ge", "4e", 0, 0, 0.3621]], "relaxed_in": "r²SCAN", "starting_structure": "a calculated one from the Materials Project"}, "measured": ["Measurements find no magnetic order, by magnetisation, on a single crystal (Kong et al., arXiv:1311.3321, 2013)."], "ground_state": {"method": "r²SCAN", "program": "dft", "energy_above_hull_meV_per_atom": 0}, "notes_on_the_results": {"notes": ["By their coarse meshes of k-points, the list's energies can be several meV off.", "Spins are opposed in half of the Co–Co pairs at 2.93 Å and in all at 4.14 Å.", "This is the lowest state found from 11 collinear starts. The list's distances and energies, per Co, are from rougher runs with fewer k-points, on the structure relaxed from parallel spins. With the two compared states relaxed and with the full k-points, this state lies 25 meV per Co below parallel spins. The order that is lowest in the list ends 4.8 meV per Co above this one. The list leaves out further states, from +26 up.", "In its magnetic order, a distortion strains the crystal by up to 1.2%, which is averaged out in the structure that is given."]}}